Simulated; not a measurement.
{"formula": "TlMnSbCl6", "space_group": "P312", "property": "magnetocrystalline anisotropy and orbital moments", "method": {"name": "r²SCAN with spin–orbit coupling, in the projected form, by second variation", "program": "dft", "known_error": "On insulators with first-row d³ or high-spin d⁵ ions in our tests, it missed the measured anisotropy by up to 0.35 meV per magnetic atom. On eight of those in the DFT code, second variation missed by up to 0.13 meV, which was half of that crystal's measured value, and gave the wrong sign for one with a tiny anisotropy. r²SCAN has no unique form for spins that can tilt. On 60 random magnets with small cells, in the DFT code but with older PAW data and coarser k-meshes, the spin–orbit part in its multicollinear form, which we trust less, differed from the projected form's by a median of 21%, and had the other sign for 6. In the projected form, second variation came within 10% of self-consistent runs for 56 of the 58 of those that had both."}, "notes": ["These values belong to the calculated collinear order, which may well not be the real one, and another order would have others.", "With so heavy an element, second variation can be a third off a self-consistent result.", "The anisotropy is for 0 K, and includes the dipolar energy. We haven't tested the orbital moments against measurements.", "The remaining notes are on the crystal's structure and ground state.", "In our tests on five chlorides and bromides, the gap in r²SCAN with a U was up to 1.5 eV too narrow.", "With spin–orbit coupling a gap in r²SCAN+U+rVV10 is usually too narrow, so it needn't be nearer the real one than the gap without.", "r²SCAN+U+rVV10 can choose the wrong magnetic order, or give one to a crystal that really has none."], "structure": {"cell": {"a": 6.774, "c": 6.724}, "sites": [["Tl", "1a", 0, 0, 0], ["Mn", "1d", "1/3", "2/3", 0.5], ["Sb", "1f", "2/3", "1/3", 0.5], ["Cl", "6l", 0.0131, 0.3805, 0.7218]], "relaxed_in": "r²SCAN+U+rVV10 (U = 1.7 eV on Mn)", "starting_structure": "a calculated one from the Alexandria database"}, "values": {"anisotropy_constant_MJ_per_m3": 0.005, "anisotropy_energy_meV_per_magnetic_atom": 0.0083, "easy_axis": "[−0.30 0 1]", "hard_axis": "[120]", "direction_is_clear_of_the_known_error": false, "orbital_moments_μB": {"spins along [−0.30 0 1]": {"Mn": 0.005}, "spins along [1 0 0.31]": {"Mn": 0.005}}}, "ground_state": {"method": "r²SCAN+U+rVV10", "program": "dft", "energy_above_hull_meV_per_atom": 52, "magnetic_order": "antiferromagnetic"}, "notes_on_the_results": {"notes": ["In the calculated order, spins are opposed in all of the Mn–Mn pairs at 6.72 Å and in 2/3 at 6.77 Å. The real crystal's pattern can be another.", "Spin–orbit coupling is added to the collinear state by second variation. In r²SCAN the spin moments within atomic spheres are Mn ±4.45, Cl ±0.03 μB. This calculation leaves out the U, so its moments and gap differ from the ground state's. Without spin–orbit coupling, and on a rough k-mesh, the gap is about 3.3 eV.", "The easiest direction comes out as [−0.30 0 1]. Spins along [1 0 0.31] cost 0.0083 meV per magnetic atom more, and along [120], the hardest, 0.0298. The barrier between the first two is K = 0.0050 MJ/m³. K is less than semilocal functionals usually miss by in an insulator, so which direction is easier isn't settled. The order has less symmetry than the crystal, and this is for the domain whose spins are reversed by the shortest step along [110] and kept by that along a.", "In meV per magnetic atom, the energy along [1 0 0.31] less that along [−0.30 0 1] is made of +0.0181 from spin–orbit coupling in second variation and −0.0098 from the dipolar fields between the atoms (without a sample's shape). Half the change in each element's spin–orbit energy is Tl +0.0003, Mn +0.0096, Sb +0.0095, Cl −0.0005. That splits what two elements cause together equally between them, and would add up to the first part if second order were exact.", "Orbital moments are means over a site's atoms, projected on orthogonalised (Löwdin) atomic orbitals, in second variation, and positive where parallel to the atom's spin.", "The dipolar part is summed over the spin density of the run without spin–orbit coupling. It leaves out each atom's field on itself, taking an atom to be all the points that lie nearest to it. With touching spheres as the atoms, it would be −0.0101 meV per magnetic atom, in place of −0.0098.", "In its projected form, r²SCAN sees the spin density only along the direction that is being tested, so a tilt of the spins away from that direction has no exchange field.", "The finest k-mesh has 192 points, with a smearing of 0.05 eV. The directions are compared by their free energies at that smearing. The PAW data and the cutoff, of 528 eV, are the defaults of the DFT code."]}, "run_times": {"this_property": ["r²SCAN single point (18 atoms, 24 k-points, spin-polarised): 18 s on 8 vCPUs (Intel Xeon).", "NumPy and SciPy, dipolar sum over the spin density: 12 s on 8 vCPUs (Intel Xeon).", "r²SCAN single point with force-theorem magnetic anisotropy, continued from the converged state, 2 runs (18 atoms, 24 k-points, spin-polarised): 56 s and 3.2 min (192-point k-mesh for the non-self-consistent bands) on 8 vCPUs (Intel Xeon).", "Together these used 37 vCPU-minutes."]}}